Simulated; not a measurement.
{"formula": "AgGaSe2", "space_group": "I-42d", "property": "relaxed structure and ground state", "method": {"name": "PBE", "program": "VASP 6.6.1", "in_general": "The crystal is relaxed with density functional theory in VASP, a plane-wave PAW code, using PBE, a GGA functional, with spin. DFT starts from a learned potential's guess (PET-MAD or PET-OMat) where that lies near the starting structure, and from the starting structure too where the guess goes far. A few collinear magnetic orders are tried wherever a moment survives, and the relaxation keeps the starting symmetry unless such an order lowers it. All this is at 0 K, for perfectly ordered crystals, without zero-point energy, spin–orbit coupling, a Hubbard U or long-range dispersion forces. VASP gives the energies, forces and stresses, and our own optimiser moves the atoms and the cell, with the stress corrected for the finite cutoff."}, "structure": {"cell": {"a": 6.053, "c": 11.252}, "sites": [["Ag", "4a", 0, 0, 0], ["Ga", "4b", 0, 0, 0.5], ["Se", "8d", 0.2786, 0.25, 0.125]], "relaxed_in": "PBE", "starting_structure": "a measured one from the Crystallography Open Database", "before_relaxation": {"space_group": "I-42d", "cell": {"a": 5.973, "c": 10.88}, "sites": [["Ag", "4a", 0, 0, 0], ["Ga", "4b", 0, 0, 0.5], ["Se", "8d", 0.27, 0.25, 0.125]]}}, "values": {"volume_Å3_per_atom": 25.77, "density_g_per_cm3": 5.41, "formation_energy_eV_per_atom": -0.451, "band_gap_eV": 0.2, "least_direct_gap_eV": 0.2, "magnetic_order": "none"}, "measured": ["Measured at an unlisted temperature: a = 5.973 Å and c = 10.880 Å (Hahn et al., Zeitschrift für anorganische und allgemeine Chemie, 1953; COD 1509351). The relaxed volume is 6.2% larger. In the measured cell, the relaxed fractional coordinates put every atom within 0.06 Å of its measured place."], "notes_on_the_results": {"notes": ["Relaxed AgGaSe₂: space group I-42d, 8 atoms in the primitive cell, 25.77 Å³ per atom, 5.41 g/cm³", "Neighbours: Ag has 4 Se at 2.67 Å [AgSe₄ tetrahedron, angles 106 to 116°]. Ga has 4 Se at 2.46 Å [GaSe₄ tetrahedron]. Se has 2 Ga at 2.46 Å and 2 Ag at 2.67 Å.", "Formation energy: −0.451 eV per atom, from fcc Ag (space group Fm-3m), α-Ga (space group Cmce) and trigonal Se (space group P3_121).", "Magnetism: no moments survive from a start with parallel spins.", "Band gap (PBE): 0.20 eV, direct, at Γ."]}, "run_times": {"this_calculation": ["VASP, PBE single point, 3 runs (8 atoms): from 24 s (3×3×3 k-mesh, spin-polarised, light settings) to 34 s (128 k-points) on 16 vCPUs, summing to 89 s.", "The learned potential PET-OMat, finite-difference Hessian to precondition DFT's relaxation (8 atoms): 11 s on 4 vCPUs (AMD EPYC).", "VASP, PBE relaxation (8 atoms, 75 k-points, 3 steps): 64 s on 16 vCPUs (AMD EPYC).", "VASP, PBE single point with band energies (8 atoms, 5×5×5 k-mesh, bands at 76 k-points): 82 s on 16 vCPUs (AMD EPYC).", "Together these used 63 vCPU-minutes."]}}